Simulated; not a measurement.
{"formula": "Rb3LiCd2F9", "space_group": "P-3m1", "property": "orbital make-up of the electronic states", "method": {"name": "r²SCAN, with Löwdin's projections of the states", "program": "our DFT code", "known_error": "In our tests on 61 crystals, our DFT code and VASP agreed within 0.05 eV on a centre and 1 point on a share nine times in ten, but another choice of orbitals often changes a share by 10 to 60% of itself, and typically moves a centre by 0.1 eV, or by 0.3 for an early metal's d and 0.7 for a metal's p."}, "notes": ["Our DFT code projects the states on free atoms' orbitals, made orthogonal by Löwdin's method, and our own script averages over energy, so counts and shares are approximate.", "A shell's centre is the mean energy of the middle 80% of its filled states, over all its element's atoms, and its marks are the means around their 10% and 90% points. Its count includes its share of the bonds, so a formally empty shell has one too.", "What a shell has below the lowest energy that is counted, as in the 2s bands of N, O and F, is left out, so its count can be short.", "In our tests against measurement (in arXiv:1505.05245 and arXiv:2007.11150), r²SCAN put the d states of Zn and Cd 1.6 to 3.2 eV too high.", "Energies are from the Fermi level, and states are counted down to −12 eV, or −17 for Rb 4p and Cd 4d. A shell may have gaps between its marks, so its centre is a mean and needn't be a level. Weight in a distant band can pull a mark far out, and the centre too.", "Densities of states are of both spins, and are converged to about 5%, except beside narrow peaks and in dips. Those at the Fermi level are averaged over about 0.1 eV, so beside a steep edge they take in its tail.", "The empty d shell of Rb isn't projected on, though those of Ca, Sr and Ba are. So the other atoms' figures take in part of that weight, and can read up to about a fifth higher than they would beside one of those three.", "The rest of the states lies in shells that aren't named, such as most elements' outer s, or in no orbital, as between the atoms. Most metals' empty p shells aren't projected on, so their neighbours' counts and shares take in part of that weight.", "These states are calculated without spin–orbit coupling, which would split Rb 4p.", "The remaining notes are on the crystal's structure and ground state.", "Without a U, r²SCAN can turn an insulating oxide or halide with moments into a metal.", "r²SCAN can give a metal moments that are too large, or that the real one lacks, and can choose the wrong order."], "caution": "The crystal's structure or ground state is in some doubt; see the notes after the results.", "structure": {"cell": {"a": 6.02, "c": 7.421}, "sites": [["Rb", "1a", 0, 0, 0], ["Rb", "2d", "1/3", "2/3", 0.3456], ["Li", "1b", 0, 0, 0.5], ["Cd", "2d", "1/3", "2/3", 0.8212], ["F", "3e", 0.5, 0, 0], ["F", "6i", 0.1612, 0.8388, 0.6638]], "relaxed_in": "r²SCAN", "starting_structure": "a calculated one from the Alexandria database"}, "values": {"filled_shells": {"Rb 4p": {"electrons_per_atom": 6.0, "centre_eV": -7.37, "lower_mark_eV": -7.6, "upper_mark_eV": -7.0}, "Cd 4d": {"electrons_per_atom": 9.8, "centre_eV": -5.53, "lower_mark_eV": -6.3, "upper_mark_eV": -3.0}, "F 2p": {"electrons_per_atom": 5.7, "centre_eV": -1.62, "lower_mark_eV": -3.8, "upper_mark_eV": -0.7}}, "states_at_the_fermi_level_per_eV_per_atom": 0.19, "mean_states_per_eV_per_atom_in_ranges_from_the_fermi_level": {"−1.5 to 0 eV": 1.25, "−0.3 to 0 eV": 0.25, "0 to 0.3 eV": 0.22, "0 to 1.5 eV": 0.044}, "shares_at_the_fermi_level_percent": {"F 2p": 79, "Cd 4d": 20, "the rest": 1}, "states_at_the_fermi_level_per_eV_per_atom_of_its_element": {"Cd 4d": 0.29, "F 2p": 0.25}}, "ground_state": {"method": "r²SCAN", "program": "our DFT code", "energy_above_hull_meV_per_atom": 9, "magnetic_order": "ferromagnetic", "kind_of_order_is_decided_in_this_method": false}, "notes_on_the_results": {"notes": ["Within 1.5 eV of the Fermi level the density of states, per eV and atom and averaged over about 0.1 eV, is highest (2.36) at −1.10 eV. It stays above half of that from −1.63 to −0.68 eV, which reaches beyond those 1.5 eV. Within 1.5 eV of the Fermi level it is lowest (0.000) at the upper end of that range.", "The remaining notes are on the crystal's structure and ground state.", "The magnetic order is undecided, since a rougher run with opposed spins, which are slight within the atomic spheres, ended near or below parallel spins and wasn't followed up.", "The ground state's Fermi level lies about 0.2 eV below a gap of about 5.2 eV, with 1 hole between them for every 15 atoms."]}, "run_times": {"this_property": ["Our DFT code, r²SCAN single point with density of states (15 atoms, 245 k-points, 1,521-point k-mesh for the density of states, spin-polarised): 63 s on 16 vCPUs (Intel Xeon)."]}}